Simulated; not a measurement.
{"formula": "Na3DyCl6", "space_group": "P2_1/c", "property": "point defect", "of": {"defect": "Mg on Na's site", "site": ["Na", "2a", 0, 0, 0]}, "method": {"name": "r²SCAN+rVV10 supercell at one k-point, searched from several starting structures in PBEsol, corrected for its size, and set against HSE06's band edges", "program": "VASP 6.6.1, with our DFT code for the band edges and the permittivity, and pydefect 0.10.1 for the correction"}, "notes": ["Charges from +1 to −1 were calculated, in a supercell of 60 atoms whose images lie 9.9 Å apart. There, at one mean-value k-point, away from Γ, VASP relaxed twelve defect structures with PBEsol, and then, with r²SCAN+rVV10, the best at each charge that the defect held. A relaxation stops, often at its first step in the second functional, once it is predicted to gain under 4 meV more in the first or 8 meV in the second, and that gain is counted. One that runs out of steps may have up to 50 meV left. The size correction (after Kumagai and Oba) uses a static permittivity taken as 7 to 40 by axis. In our DFT code's perturbation theory with r²SCAN a polar vibration is too near zero in frequency to fix the permittivity, and that vibration is taken as real and very soft.", "The remaining notes are on the crystal's structure and ground state.", "Dy is calculated as trivalent, with its 4f electrons held in the core, so their moment and levels are left out. Its PAW file is pslibrary's, regenerated with an added f projector that was set by agreement with VASP.", "The gap in r²SCAN+rVV10 is usually too narrow, but the 4f levels that are left out, above all Pr's and Tb's, can really lie inside a wide gap, and make the real one narrower still."], "caution": "Some of these results are doubtful; see the notes after them.", "values": {"host_band_gap_eV": 6.77, "stable_charges": [1, 0], "further_charges_may_be_stable": true, "transition_levels": [{"charges": "+1/0", "above_valence_band_eV": 5.36, "below_conduction_band_eV": 1.41, "kind": "electron localised at the defect"}], "formation_energy_with_fermi_level_at_valence_band_top_eV": {"+1": -4.36, "0": 1.0, "-1": 8.0}, "formation_energy_with_fermi_level_in_mid_gap_eV": -0.97, "growth_for_these_energies": {"favours_the_defect": "most", "chemical_potentials_from_elements_at_0_K_eV": {"Mg": 0.0, "Na": -0.94}, "in_equilibrium_with": ["the phases into which the crystal would decompose, in its place", "elemental Mg", "solid NaCl from the Materials Project", "solid Na₆MgCl₈ from the Materials Project"]}, "unpaired_electrons": {"+1": 0, "0": 1}, "capture_of_a_carrier": {"charge_before": 0, "captures": "hole", "zero_phonon_line_eV": 5.36, "relaxation_energy_eV": 0.93, "mean_phonon_energy_meV": 28, "huang_rhys_factor": 32.7, "classical_barrier_to_nonradiative_capture_eV": 5.31, "emission_peak_if_radiative_eV": 4.43, "emission_width_at_300_K_eV": 0.54}}, "structure": {"cell": {"a": 6.7, "b": 7.226, "c": 11.932, "beta": 122.89}, "sites": [["Na", "2a", 0, 0, 0], ["Na", "4e", 0.2077, 0.0882, 0.7418], ["Dy", "2d", 0.5, 0, 0.5], ["Cl", "4e", 0.1114, 0.1802, 0.4313], ["Cl", "4e", 0.2518, 0.6917, 0.4205], ["Cl", "4e", 0.4052, 0.0625, 0.2576]], "relaxed_in": "r²SCAN+rVV10", "starting_structure": "a measured one from the Crystallography Open Database"}, "ground_state": {"method": "r²SCAN+rVV10", "program": "our DFT code", "energy_above_hull_meV_per_atom": 7, "magnetic_order_without_4f_moments": "none"}, "notes_on_the_results": {"notes": ["Aligned by the mean electrostatic potential, HSE06's valence-band top lies 0.55 eV below r²SCAN+rVV10's, and its conduction-band bottom 0.29 eV above r²SCAN+rVV10's, whose gap is 5.92 eV with the supercell's settings. The 4f electrons of Dy are held in the core, so any band edge, level or trapping that they would bring is left out. Unless it is said below, a deep level stays put while those edges move, so its depth changes by that edge's shift.", "At the level (+1/0) the electron is localised on a single Dy (one with 6 Cl neighbours). Its energy is taken from the orbital that it fills, in the distorted cell with that orbital empty, since r²SCAN would spread it out, and moves with the conduction-band bottom from r²SCAN to HSE06. It isn't known whether the defect can turn negative, since no starting structure put a second electron into the first one's distortion.", "At a charge of +1, it has 6 Cl at 2.50 to 2.56 Å, where Na had 6 Cl at 2.69 to 2.82 Å. At a charge of 0 the defect has the localised electron. 88% of its orbital is on one Dy. The Dy's 6 bonds to Cl, of 2.62 to 2.68 Å, lengthen by between 0.05 and 0.11 Å.", "At a charge of −1 it or the atoms near it can rearrange, but the best such structure that was found misses being stable by 0.23 eV where it comes nearest: it has 6 Cl at 3.10 to 3.27 Å, where Na had 6 Cl at 2.69 to 2.82 Å, and 4 Cl atoms have moved 0.6 to 0.8 Å off their sites.", "The competing phases have Dy only as trivalent, so a real phase with another valence could raise the defect's least cost. These energies put the crystal 7 meV per atom above its competing phases of other formulas, which is within the functional's error, so it is taken as level with them, which narrows the chemical potentials' range or fixes them.", "At a charge of 0 the defect can capture a hole from the valence-band top, which frees 5.36 eV. The atoms then move, by 3.9 amu^½ Å in mass-weighted distance, and give 0.93 eV to phonons, so the emission peaks at 4.43 eV. Of that relaxation, 0.43 eV is the correction for the cell's size, mostly for the ions' polarisation beyond it. The motion and its forces are only those within the cell. By the forces that set off that motion, the phonons' mean energy is 28 meV, and so the Huang–Rhys factor is 33. That makes the band 0.38 eV wide at half its height in the cold, and 0.54 eV at 300 K. The two states' parabolas cross 5.3 eV up, which is the classical barrier to capture without light. Any error in HSE06's gap passes into these energies. Stiff modes rule the phonons' mean energy, so the Huang–Rhys factor is a lower bound. The hole is taken from its band's edge, though by this method it first traps itself in this crystal, by 1.20 eV, which would lower the zero-phonon line by as much. In our tests in GaN, this method's emission peaks were 0.15 to 0.9 eV too low.", "It didn't settle on every site, so a lower one may have been missed.", "By this method an electron also traps itself in the perfect crystal, by 0.83 eV, so no more than the rest of its depth binds it to the defect.", "Cl₂ is taken as no richer than at 1000 K and 1 bar, and all else is at 0 K. With the Fermi level less than 4.36 eV above the valence-band top its energy is below zero, so it would form until it had pushed the Fermi level back.", "Only the nearest neighbours are listed, so longer bonds may be left out. HSE06 often makes so wide a gap too narrow, by a few tenths of an eV or, in the widest, by over 2 eV, so levels may lie further from one edge or both than is given, and one just inside the true gap may be missed. The edges' error also passes into the formation energies of charged states, and of those with a shallow or localised carrier."], "on_the_method": {"known_error": "Twenty donors' levels were 0.15 eV from measured ones on average, but the seven deeper than 0.1 eV were 0.4 off and the worst 1.4; formation energies were 0.5 eV off for Schottky and Frenkel pairs, nearly all in halides, and a like calculation of neutral oxygen vacancies was 0.8 eV off."}}, "run_times": {"this_property": ["Our DFT code, r²SCAN single point (20 atoms, 24 k-points): 13 s on 4 vCPUs (Intel Xeon).", "Our DFT code, r²SCAN single point (20 atoms, 90 k-points): 13 s on 16 vCPUs (Intel Xeon).", "Our DFT code, r²SCAN single point with band energies, 2 runs (20 atoms, 24 k-points): 7 s (bands at 51 k-points) and 10 s (bands at 24 k-points) on 16 vCPUs.", "Our DFT code, r²SCAN single point with band energies (20 atoms, 40 k-points, bands at 4 k-points): 23 s on 4 vCPUs (Intel Xeon).", "Our DFT code, HSE06 single point with band energies (20 atoms, 12 k-points, bands at 3 k-points): 85 s on 16 vCPUs (Intel Xeon).", "Our DFT code, r²SCAN DFPT Γ-point phonons, permittivity and Born charges with their ground state (20 atoms, 24 k-points, 96-point k-mesh for the field's response in a reduced basis): 10 min on 16 vCPUs (Intel Xeon).", "pydefect, finite-size charge corrections, 19 runs: 2 to 4 s each on 4 vCPUs (AMD EPYC), summing to 52 s.", "Its runs, timed or not, include those on the perfect crystal, and any on an element, but not those behind its hull of competing phases."]}}